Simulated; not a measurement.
{"formula": "In5P3Te3", "space_group": "Pmm2", "property": "Bader charges", "method": {"name": "r²SCAN+rVV10, with Bader's analysis of the density", "program": "our DFT code", "known_error": "In our tests on over 100 crystals, our DFT code's and VASP's mean charges of an element differed by 0.01 e in the median, and by about 0.3 e at most, in perchlorates, where our DFT code's match a calculation with all the electrons."}, "notes": ["Sites are numbered by element in the order of the structure's list, and are given only where an element's atoms differ by 0.05 e or more.", "A Bader charge is not an oxidation state: in a salt it's usually smaller, and in an alloy it also counts how the atoms share the space.", "Our own script averages the atoms' charges, and gives any maximum of the density on a bond between two like atoms of a non-metal or metalloid to those atoms.", "Electrons between the atoms, as in an electride, count as an atom's unless the density has a maximum there.", "The values leave out spin–orbit coupling."], "caution": "The crystal's structure or ground state is in some doubt; see the notes after the results.", "values": {"mean_charges_e": {"In": 0.89, "P": -0.95, "Te": -0.54}, "charges_of_unlike_sites_e": {"In1": 0.97, "In2": 0.83, "In3": 0.92}, "mean_basin_volumes_Å3": {"In": 22.7, "P": 30.2, "Te": 41.3}}, "structure": {"cell": {"a": 4.247, "b": 12.805, "c": 6.04}, "sites": [["In", "1a", 0, 0, 0], ["In", "2g", 0, 0.3297, 0.0368], ["In", "2h", 0.5, 0.1566, 0.4989], ["P", "1c", 0.5, 0, 0.7594], ["P", "2g", 0, 0.159, 0.2578], ["Te", "1b", 0, 0.5, 0.3113], ["Te", "2h", 0.5, 0.3465, 0.7314]], "relaxed_in": "r²SCAN+rVV10", "starting_structure": "a calculated one, made by putting other elements into a structure from the Materials Project or the Crystallography Open Database and relaxing it with the learned potential PET-OMat"}, "ground_state": {"method": "r²SCAN+rVV10", "program": "our DFT code", "energy_above_hull_meV_per_atom": 17, "magnetic_order": "none"}, "notes_on_the_results": {"notes": ["The remaining notes are on the crystal's structure and ground state.", "The ground state's bands, in r²SCAN+rVV10, touch or overlap only slightly, and that functional can close a real gap."]}, "run_times": {"this_property": ["Our DFT code, r²SCAN+rVV10 single point with Bader charges (11 atoms, 270 k-points): 20 s on 16 vCPUs (AMD EPYC)."]}}